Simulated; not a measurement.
{"material": "amorphous Si₀.₉La₀.₁O₁.₄₂N₀.₃₅ on GaAs", "family": "amorphous insulators on silicon, germanium and other cubic channels", "design": {"channel": "GaAs", "host": "Si", "guest": "La", "share": 0.1, "nitrogen": 0.2}, "what": "one cell of amorphous Si₀.₉La₀.₁O₁.₄₂N₀.₃₅", "formula": "La4N14O57Si36", "method": "Quenched from the melt with the learned potential PET-MAD, which also gave the vibrations, and relaxed with its cell in r²SCAN (our DFT code). The gap with vibrations is from one snapshot, so its difference from the gap at rest is noisy. A gap is at Γ. It passes over one filled level for every 20 anions, and up to as many empty ones that are spread over fewer than ten atoms. The optical permittivity is from r²SCAN in VASP.", "check_against_measurements": {"summary": "This method failed its check, against internal photoemission from one group on 12 channels and photoemission from seven groups on silicon. Between channels, a change in the insulator's conduction edge over the channel's valence edge was 0.68 eV off (root mean square), where 0.5 was allowed and predicting no change gives 0.70. A change of insulator was 0.69 eV off for electrons, against 0.64, and 0.87 for holes, against 0.92. Without silica, both were about twice as far off as predicting no change. Against internal photoemission, the conduction edges of insulators other than silica lay 0.5 eV too low on silicon, on average, and 0.5 eV too high on germanium. Barriers for holes were 0.7 eV too high on average, and Al₂O₃'s and HfO₂'s on silicon 0.9 to 2.3 eV too high. Nine of the alloy channels weren't compared, SiGe among them. The channel's gap, which the barrier for electrons subtracts, is unchecked, as are the density, the permittivity and the bonds.", "properties": {}}, "caveats": ["By our own rule, a cell is partly crystallised if its cations' strongest Bragg peak is over half a perfect crystal's. Glassy ones have 0.15 to 0.4 of it, and some lie between.", "The hybrid's gaps of these glasses can miss those of real films by about 2 eV either way. Silica's is 9.9 eV against a measured 8.9 (Afanas'ev and Stesmans, 2000)."], "quench_ps": 13.8, "partly_crystallised": false, "density_g_cm3": 2.765, "optical_permittivity_zz": 2.582, "gap_ev": {"r2scan": 3.586, "hse06": 5.089, "dielectric_dependent_pbe0": 7.119, "dielectric_dependent_pbe0_with_vibrations": 6.731}, "cations": {"La": {"anions_around": 5.0, "median_bond_angstrom": 2.388}, "Si": {"anions_around": 3.972, "median_bond_angstrom": 1.642}}, "largest_force_left_ev_angstrom": 0.035, "structure_from_learned_potential": {"lattice_angstrom": [[11.671, 0.0, 0.0], [0.0, 11.671, 0.0], [0.0, 0.0, 11.671]], "sites_fractional": [["La", 0.9227, 0.8198, 0.7866], ["N", 0.3848, 0.6347, 0.0301], ["N", 0.0888, 0.1832, 0.2033], ["Si", 0.2037, 0.1189, 0.1842], ["Si", 0.1203, 0.4119, 0.9399], ["Si", 0.3534, 0.5755, 0.6647], ["Si", 0.0512, 0.4491, 0.6828], ["N", 0.3786, 0.8015, 0.2257], ["O", 0.3241, 0.1574, 0.7091], ["O", 0.2532, 0.0995, 0.9183], ["O", 0.9787, 0.0512, 0.5771], ["N", 0.7776, 0.3926, 0.0316], ["Si", 0.733, 0.6988, 0.9309], ["O", 0.7905, 0.3532, 0.8127], ["Si", 0.4186, 0.0522, 0.7266], ["O", 0.6645, 0.5836, 0.735], ["O", 0.5968, 0.592, 0.4049], ["O", 0.6233, 0.2506, 0.9312], ["O", 0.8417, 0.9874, 0.4083], ["O", 0.5973, 0.9779, 0.436], ["Si", 0.5204, 0.3451, 0.9199], ["O", 0.1469, 0.9104, 0.9153], ["O", 0.5485, 0.2741, 0.5284], ["O", 0.0835, 0.5807, 0.6966], ["O", 0.5206, 0.061, 0.8176], ["O", 0.6171, 0.6385, 0.9719], ["Si", 0.872, 0.5044, 0.0145], ["O", 0.2355, 0.4864, 0.936], ["Si", 0.291, 0.2167, 0.9851], ["O", 0.9171, 0.2085, 0.7024], ["Si", 0.3896, 0.6627, 0.1771], ["N", 0.2078, 0.7412, 0.3772], ["O", 0.7503, 0.0666, 0.5891], ["Si", 0.0053, 0.4976, 0.1792], ["Si", 0.869, 0.08, 0.6619], ["Si", 0.2959, 0.8758, 0.135], ["Si", 0.34, 0.8024, 0.3739], ["La", 0.1481, 0.1886, 0.7312], ["Si", 0.7083, 0.7127, 0.6887], ["O", 0.9672, 0.1885, 0.3955], ["N", 0.7049, 0.171, 0.3816], ["O", 0.9185, 0.4342, 0.6503], ["N", 0.0159, 0.4557, 0.0286], ["Si", 0.4449, 0.2804, 0.4351], ["O", 0.0016, 0.7523, 0.9955], ["O", 0.0846, 0.8027, 0.6777], ["Si", 0.841, 0.3265, 0.6885], ["Si", 0.9674, 0.0544, 0.434], ["O", 0.4331, 0.7302, 0.4492], ["O", 0.4904, 0.3836, 0.3482], ["O", 0.316, 0.575, 0.2527], ["Si", 0.2047, 0.5978, 0.336], ["Si", 0.906, 0.7298, 0.1091], ["O", 0.8327, 0.5948, 0.9135], ["Si", 0.1607, 0.6987, 0.7178], ["O", 0.4355, 0.1448, 0.3946], ["N", 0.8902, 0.5849, 0.1377], ["Si", 0.2318, 0.4118, 0.5265], ["N", 0.4078, 0.5848, 0.8024], ["O", 0.9799, 0.383, 0.2551], ["O", 0.8159, 0.162, 0.9452], ["O", 0.3537, 0.9211, 0.0136], ["Si", 0.9737, 0.2415, 0.2626], ["Si", 0.3101, 0.6031, 0.9104], ["O", 0.1983, 0.7843, 0.0925], ["O", 0.365, 0.9353, 0.4112], ["O", 0.0631, 0.971, 0.3876], ["O", 0.3313, 0.9473, 0.7784], ["O", 0.6379, 0.2668, 0.1755], ["Si", 0.5348, 0.6587, 0.5089], ["Si", 0.278, 0.9624, 0.9037], ["N", 0.7159, 0.7859, 0.8182], ["O", 0.618, 0.7427, 0.584], ["O", 0.9429, 0.7972, 0.2198], ["O", 0.2848, 0.4566, 0.6511], ["O", 0.4556, 0.0228, 0.5966], ["Si", 0.5364, 0.5325, 0.7413], ["O", 0.118, 0.352, 0.5998], ["Si", 0.7204, 0.1654, 0.2271], ["La", 0.6743, 0.0307, 0.9496], ["O", 0.1709, 0.2819, 0.9589], ["Si", 0.7195, 0.0435, 0.4523], ["N", 0.5403, 0.433, 0.0355], ["Si", 0.4636, 0.0208, 0.4586], ["O", 0.8535, 0.203, 0.2051], ["O", 0.6675, 0.4801, 0.2221], ["N", 0.1857, 0.5076, 0.4408], ["O", 0.7908, 0.7747, 0.0373], ["Si", 0.763, 0.2858, 0.9308], ["O", 0.2749, 0.686, 0.641], ["O", 0.0712, 0.3859, 0.8081], ["Si", 0.1352, 0.7796, 0.9701], ["O", 0.0957, 0.5808, 0.242], ["O", 0.2351, 0.9868, 0.1945], ["O", 0.6869, 0.0548, 0.1521], ["N", 0.2008, 0.6976, 0.866], ["Si", 0.6065, 0.468, 0.3462], ["O", 0.3176, 0.3099, 0.4829], ["N", 0.4827, 0.5578, 0.6028], ["La", 0.0141, 0.7887, 0.3997], ["O", 0.5412, 0.4041, 0.7959], ["O", 0.7513, 0.2911, 0.5946], ["Si", 0.6795, 0.2809, 0.4778], ["O", 0.5237, 0.6241, 0.1804], ["O", 0.7045, 0.4009, 0.4172], ["O", 0.8362, 0.7252, 0.6374], ["Si", 0.5213, 0.5781, 0.048], ["O", 0.8648, 0.0033, 0.7737], ["O", 0.3984, 0.2792, 0.9296], ["Si", 0.658, 0.3907, 0.1189], ["O", 0.3083, 0.184, 0.1187]]}, "structure_after_r2scan": {"lattice_angstrom": [[11.749, -0.39, -0.165], [-0.39, 11.953, 0.067], [-0.165, 0.067, 11.455]], "sites_fractional": [["La", 0.9367, 0.8235, 0.7845], ["N", 0.3943, 0.6385, 0.0265], ["N", 0.0697, 0.1543, 0.1911], ["Si", 0.1877, 0.1012, 0.1825], ["Si", 0.1205, 0.4063, 0.9331], ["Si", 0.3505, 0.5744, 0.6579], ["Si", 0.0525, 0.4423, 0.6717], ["N", 0.3932, 0.814, 0.2187], ["O", 0.3208, 0.1663, 0.7017], ["O", 0.2346, 0.1025, 0.9136], ["O", 0.979, 0.0649, 0.5805], ["N", 0.7721, 0.3907, 0.0411], ["Si", 0.7462, 0.6876, 0.9312], ["O", 0.7985, 0.3523, 0.8251], ["Si", 0.4067, 0.0646, 0.7254], ["O", 0.6645, 0.5811, 0.7288], ["O", 0.5947, 0.5951, 0.4041], ["O", 0.6085, 0.2608, 0.9365], ["O", 0.829, 0.0048, 0.4089], ["O", 0.5894, 0.9914, 0.441], ["Si", 0.5107, 0.3518, 0.9246], ["O", 0.1441, 0.8977, 0.911], ["O", 0.5355, 0.2773, 0.5358], ["O", 0.0863, 0.5723, 0.6861], ["O", 0.5023, 0.0732, 0.8272], ["O", 0.6208, 0.6342, 0.9596], ["Si", 0.8749, 0.4953, 0.0126], ["O", 0.235, 0.4873, 0.9345], ["Si", 0.2778, 0.2159, 0.9882], ["O", 0.9128, 0.2114, 0.7095], ["Si", 0.4091, 0.6783, 0.1723], ["N", 0.2191, 0.7387, 0.3661], ["O", 0.7514, 0.063, 0.6025], ["Si", 0.0223, 0.4844, 0.1676], ["Si", 0.8738, 0.0816, 0.6711], ["Si", 0.2987, 0.8792, 0.1328], ["Si", 0.3512, 0.805, 0.3682], ["La", 0.144, 0.1884, 0.7084], ["Si", 0.7205, 0.7073, 0.6855], ["O", 0.9793, 0.1873, 0.3931], ["N", 0.7009, 0.1842, 0.3978], ["O", 0.9172, 0.4259, 0.6469], ["N", 0.0142, 0.4464, 0.0148], ["Si", 0.4349, 0.2813, 0.4359], ["O", 0.0111, 0.7354, 0.9949], ["O", 0.0904, 0.7902, 0.6626], ["Si", 0.8388, 0.3226, 0.698], ["Si", 0.9619, 0.0569, 0.4348], ["O", 0.4459, 0.7402, 0.4442], ["O", 0.4859, 0.3848, 0.3502], ["O", 0.3417, 0.5912, 0.2575], ["Si", 0.2205, 0.5994, 0.3238], ["Si", 0.9232, 0.71, 0.1144], ["O", 0.8331, 0.5833, 0.9127], ["Si", 0.1634, 0.6914, 0.7093], ["O", 0.4258, 0.1486, 0.3941], ["N", 0.9081, 0.5676, 0.1399], ["Si", 0.2307, 0.411, 0.5163], ["N", 0.407, 0.5853, 0.7989], ["O", 0.0052, 0.3686, 0.2436], ["O", 0.7873, 0.1622, 0.9531], ["O", 0.349, 0.9386, 0.0111], ["Si", 0.9765, 0.2318, 0.2553], ["Si", 0.3129, 0.603, 0.907], ["O", 0.2124, 0.776, 0.0867], ["O", 0.3642, 0.9355, 0.4099], ["O", 0.0505, 0.9708, 0.3984], ["O", 0.314, 0.9605, 0.7717], ["O", 0.6322, 0.2763, 0.1884], ["Si", 0.5379, 0.6633, 0.5059], ["Si", 0.2663, 0.9715, 0.8999], ["N", 0.7384, 0.775, 0.817], ["O", 0.629, 0.743, 0.5822], ["O", 0.9651, 0.7758, 0.2277], ["O", 0.2824, 0.4524, 0.6465], ["O", 0.4503, 0.0333, 0.599], ["Si", 0.5324, 0.5363, 0.7397], ["O", 0.1094, 0.3536, 0.5808], ["Si", 0.7108, 0.1792, 0.2428], ["La", 0.6361, 0.0428, 0.9772], ["O", 0.1657, 0.2842, 0.9688], ["Si", 0.7147, 0.055, 0.4621], ["N", 0.5378, 0.4391, 0.0418], ["Si", 0.4586, 0.0291, 0.4592], ["O", 0.8442, 0.2088, 0.2128], ["O", 0.6666, 0.4863, 0.2305], ["N", 0.1988, 0.5106, 0.4308], ["O", 0.8056, 0.75, 0.0478], ["Si", 0.7497, 0.2868, 0.9397], ["O", 0.2758, 0.6804, 0.633], ["O", 0.0804, 0.3772, 0.7962], ["Si", 0.1427, 0.7676, 0.965], ["O", 0.126, 0.566, 0.2156], ["O", 0.2246, 0.9743, 0.1927], ["O", 0.6623, 0.0687, 0.1743], ["N", 0.2058, 0.6936, 0.8596], ["Si", 0.6036, 0.4717, 0.3543], ["O", 0.3079, 0.3084, 0.4769], ["N", 0.4781, 0.5638, 0.5982], ["La", 0.0357, 0.7851, 0.4149], ["O", 0.5302, 0.4107, 0.798], ["O", 0.7348, 0.2857, 0.6148], ["Si", 0.6674, 0.2876, 0.4919], ["O", 0.5421, 0.6447, 0.1735], ["O", 0.6951, 0.4096, 0.4362], ["O", 0.8464, 0.7218, 0.6323], ["Si", 0.5272, 0.5828, 0.0465], ["O", 0.8948, 0.004, 0.7803], ["O", 0.3887, 0.2805, 0.9372], ["Si", 0.6547, 0.3972, 0.1268], ["O", 0.294, 0.173, 0.122]]}, "run_times": ["r²SCAN and HSE06 on the channel's crystal in our DFT code (8 atoms): 46 s on 16 vCPUs (Intel Xeon).", "melt, quench and vibrations of the glass with PET-MAD, 6 runs (111 atoms): 949 to 2,438 s each on 4 vCPUs (AMD EPYC, Intel Xeon).", "r²SCAN relaxation of the glass in our DFT code, 6 runs (111 atoms): 104 to 341 s each on 16 vCPUs (AMD EPYC, Intel Xeon).", "levels of the glass in our DFT code, once with HSE06 and twice with dielectric-dependent PBE0, 6 runs (111 atoms): 205 to 1,278 s each on 16 vCPUs (AMD EPYC, Intel Xeon).", "melt and quench of the insulator on the channel with PET-MAD, 10 runs (246 atoms): 539 to 1,378 s each on 16 vCPUs (AMD EPYC, Intel Xeon).", "r²SCAN relaxation of the stack in our DFT code, 10 runs (246 atoms): 223 to 538 s each on 16 vCPUs (AMD EPYC, Intel Xeon)."]}